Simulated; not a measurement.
{"formula": "CrIr8", "space_group": "I4/mmm", "property": "orbital make-up of the electronic states", "method": {"name": "r²SCAN, with Löwdin's projections of the states", "program": "our DFT code", "known_error": "In our tests on 61 crystals, our DFT code and VASP agreed within 0.05 eV on a centre and 1 point on a share nine times in ten, but another choice of orbitals often changes a share by 10 to 60% of itself, and typically moves a centre by 0.1 eV, or by 0.3 for an early metal's d and 0.7 for a metal's p."}, "notes": ["Our DFT code projects the states on free atoms' orbitals, made orthogonal by Löwdin's method, and our own script averages over energy, so counts and shares are approximate.", "A shell's centre is the mean energy of the middle 80% of its filled states, over all its element's atoms, and its marks are the means around their 10% and 90% points. Its count includes its share of the bonds, so a formally empty shell has one too.", "Energies are from the Fermi level, and states are counted down to −12 eV, or −17 for Cr 3d. A shell may have gaps between its marks, so its centre is a mean and needn't be a level. Weight in a distant band can pull a mark far out, and the centre too.", "Densities of states are of both spins, and are converged to about 5%, except beside narrow peaks and in dips. Those at the Fermi level are averaged over about 0.1 eV, so beside a steep edge they take in its tail.", "The rest of the states lies in shells that aren't named, such as most elements' outer s, or in no orbital, as between the atoms. Most metals' empty p shells aren't projected on, so their neighbours' counts and shares take in part of that weight.", "These states are calculated without spin–orbit coupling, which would split Ir 5d.", "The remaining notes are on the crystal's structure and ground state.", "r²SCAN puts the magnetic metals Cr, Fe and Co too low in energy beside many of their compounds, so one that has been made can seem unstable, most of all where that element is among its competing phases.", "r²SCAN can give a metal moments that are too large, or that the real one lacks, and can choose the wrong order."], "values": {"filled_shells": {"Cr 3d": {"electrons_per_atom": 5.0, "centre_eV": -2.42, "lower_mark_eV": -5.8, "upper_mark_eV": -0.5}, "Ir 5d": {"electrons_per_atom": 7.8, "centre_eV": -3.83, "lower_mark_eV": -6.7, "upper_mark_eV": -0.9}}, "states_at_the_fermi_level_per_eV_per_atom": 0.78, "mean_states_per_eV_per_atom_in_ranges_from_the_fermi_level": {"−1.5 to 0 eV": 1.0, "−0.3 to 0 eV": 0.88, "0 to 0.3 eV": 0.78, "0 to 1.5 eV": 0.92}, "shares_at_the_fermi_level_percent": {"Ir 5d": 83, "Cr 3d": 11, "the rest": 6}, "states_at_the_fermi_level_per_eV_per_atom_of_its_element": {"Cr 3d": 0.75, "Ir 5d": 0.72}}, "structure": {"cell": {"a": 8.122, "c": 3.822}, "sites": [["Cr", "2a", 0, 0, 0], ["Ir", "8h", 0.3368, 0.3368, 0], ["Ir", "8i", 0.3308, 0, 0]], "relaxed_in": "r²SCAN", "starting_structure": "a calculated one, made by putting other elements into a structure from the Materials Project or the Crystallography Open Database and relaxing it with the learned potential PET-OMat"}, "ground_state": {"method": "r²SCAN", "program": "our DFT code", "energy_above_hull_meV_per_atom": 33, "magnetic_order": "ferrimagnetic"}, "notes_on_the_results": {"notes": ["Within 1.5 eV of the Fermi level the density of states, per eV and atom and averaged over about 0.1 eV, is highest (1.23) at the lower end of that range. Within 1.5 eV of the Fermi level it is lowest (0.75) at +0.50 eV."]}, "run_times": {"this_property": ["Our DFT code, r²SCAN single point with density of states (9 atoms, 10×10×10 k-mesh, 19×19×19 k-mesh for the density of states, spin-polarised): 82 s on 16 vCPUs (AMD EPYC)."]}}